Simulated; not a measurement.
{"material": "amorphous SiO₂/largely crystalline HfO₂ with an oxide layer of 75% Sr and 25% Ba", "family": "dipole layers between amorphous silica and largely crystalline hafnia", "design": {"dopant": "Ba", "codopant": "Sr", "share": 75}, "added_cations_1e14_per_cm2": {"Ba": 1.81, "Sr": 5.44}, "method": "Learned potentials made this structure. NEP89 quenched the two films, and PET-MAD relaxed them, and then, with every mass set to 25 u, melted the middle of the stack at 5000 K, held it at 3200 K for 4.5 ps, cooled it to 1400 K in 9 ps and then to 100 K, and relaxed it. r²SCAN at 500 eV (PAW, Γ point, dipole correction) then relaxed it for up to 12 steps, towards 0.12 eV/Å. Atoms tagged 0 stayed where the potentials put them, and those tagged 2 moved as one body. The undoped stacks' and crystalline oxides' values were calculated beforehand in the DFT code, with the same PAW files. A threshold shift is the vacuum step of a blank, which is the same stack with a layer of HfO₂, less this stack's.", "check_against_measurements": "This method missed its check: for six elements, differences between mean shifts were 0.32 V off, where 0.25 was allowed and predicting no change gives 0.44. That supports a large change's direction, and not its size. The other quantities are unchecked. No measured shift was compared for Ba. Measured with Sr alone, in other stacks: the most negative of five caps of unknown dose (Kirsch et al., Applied Physics Letters, 2008), whose shifts were 0.25 to 0.6 V in size (Sivasubramani et al., VLSI Symposium 2007).", "limits": "There is no silicon channel, gate metal or fixed charge, and the layer was put at the interface by hand. The potentials have no explicit long-range electrostatics. PET-MAD's energies favour large dipoles more than r²SCAN's do, so it probably exaggerates differences between layers. The slab's free faces can set its gap. The melt's height is fixed by an assumed volume for each oxide, which the added thickness mostly repeats.", "note": "This is one small glass. Its step scatters from glass to glass by 0.6 to 1.2 V, depending on the layer, so only the mean of many is a prediction. A state's shares are as the DFT code divides it among the atoms, and another division would give other shares.", "zero_of_the_shifts": "The blank only adds HfO₂ to HfO₂, which should shift nothing, yet its vacuum step lies 0.26 ± 0.05 V from that of the stack with no layer, for an unknown cause. So the zero of these shifts is unsure by about that much, and those from the blank were mostly more negative than the measured ones.", "threshold_shift_of_all_cells_V": {"mean": -1.08, "standard_error": 0.088, "cells": 127, "mean_from_the_stack_with_no_layer": -0.823}, "r2SCAN": {"vacuum_step_hafnia_less_silica_eV": -0.292, "slab_gap_eV": 3.694, "highest_filled_state_shares": {"O": 0.95, "Si": 0.0, "Hf": 0.03, "Sr": 0.01, "Ba": 0.01}, "lowest_empty_state_shares": {"O": 0.46, "Si": 0.0, "Hf": 0.54, "Sr": 0.0, "Ba": 0.0}, "threshold_shift_V": -1.334, "largest_force_left_eV_per_angstrom": 0.07, "dopants": {"Ba": {"effective_coordination_number": 5.26, "oxygen_bond_angstrom": 2.679, "share_of_its_oxygens_on_Si": 0.27, "share_of_its_oxygens_on_Hf": 0.73}, "Sr": {"effective_coordination_number": 4.66, "oxygen_bond_angstrom": 2.469, "share_of_its_oxygens_on_Si": 0.5, "share_of_its_oxygens_on_Hf": 0.5}}, "Si_O_Si_bridges": 45, "oxygens_on_one_Si": 7, "O_O_bonds": 0}, "structure_from_the_learned_potentials": {"cell_angstrom": [10.5, 10.5, 30.0], "elements": "O Si O O O O O O O O O O O Si Si Si O O Si Si O O O O Si Si O Si Si O Si O Si O O O O Si O Si Si O O O Si O O O O O Si O O O O O O O Si O Si O Si O O Si Si Si Si O O O O Hf O O O Hf O O O Hf O O Hf O O Hf Hf O O Hf O O O O Hf O O O O Hf Hf O Hf O Hf Hf O Hf O O O Hf O O Hf O O Hf O O O Hf Hf O Hf O O O O Hf Hf O O Hf O O O O O Hf O O Sr Sr Ba Sr O O O Sr Sr O O O Sr Ba O O", "tags": "1001100011101111001100100000111001101100011111010110100111100001110011001211212221112211222111111221212222212112122211212211211122122112211122211111111111111111", "positions_angstrom": [[7.224, 9.462, 12.414], [8.002, 7.991, 6.372], [7.133, 3.147, 7.743], [7.907, 6.557, 9.812], [9.093, 8.952, 15.245], [8.863, 3.274, 5.835], [6.727, 7.056, 5.985], [1.797, 2.548, 8.822], [8.988, 7.562, 12.891], [1.348, 2.864, 11.069], [2.903, 6.336, 11.337], [3.029, 1.208, 6.908], [7.927, 2.95, 12.398], [5.605, 9.532, 12.204], [8.013, 3.185, 10.786], [3.319, 7.835, 12.013], [7.755, 9.486, 5.71], [6.931, 1.698, 5.486], [2.936, 2.557, 10.836], [0.334, 0.756, 11.97], [6.109, 5.636, 8.118], [7.339, 0.576, 7.846], [9.549, 3.462, 10.398], [2.779, 5.827, 8.723], [5.842, 5.8, 6.531], [6.678, 1.872, 8.613], [9.803, 2.257, 8.291], [6.895, 0.259, 6.288], [3.931, 10.062, 10.035], [2.366, 7.902, 13.28], [9.162, 7.469, 14.662], [10.271, 7.116, 8.503], [10.006, 3.238, 6.972], [9.936, 9.937, 12.418], [3.302, 1.042, 10.261], [5.298, 10.439, 6.29], [3.545, 2.394, 12.377], [3.261, 1.01, 13.194], [10.113, 4.796, 7.418], [2.876, 5.554, 7.124], [8.895, 7.682, 9.161], [7.258, 1.924, 10.103], [6.961, 4.397, 10.521], [5.428, 9.988, 10.666], [8.728, 8.922, 12.024], [8.483, 2.839, 14.902], [8.03, 8.326, 7.956], [3.704, 3.914, 10.309], [1.516, 6.285, 6.539], [4.624, 0.042, 13.072], [9.19, 2.971, 13.464], [4.183, 9.732, 8.455], [2.892, 1.236, 14.72], [0.881, 2.665, 6.323], [4.234, 6.1, 6.4], [9.085, 8.641, 10.449], [3.056, 8.902, 10.78], [1.852, 0.374, 12.489], [3.629, 5.52, 10.1], [3.01, 3.944, 6.93], [10.464, 6.344, 7.079], [6.355, 4.455, 5.716], [4.367, 0.51, 7.493], [0.182, 6.91, 14.777], [0.009, 0.941, 10.407], [6.559, 5.693, 9.645], [2.219, 2.569, 7.242], [7.271, 3.165, 6.13], [0.263, 2.439, 9.705], [5.132, 6.15, 10.284], [9.401, 7.14, 6.073], [5.075, 1.674, 8.396], [7.529, 10.186, 20.752], [9.179, 10.071, 24.086], [3.997, 7.399, 20.804], [9.298, 1.483, 18.849], [5.678, 8.607, 22.693], [7.976, 4.894, 21.039], [2.179, 0.83, 22.506], [2.18, 3.355, 22.695], [7.429, 0.864, 24.462], [5.577, 10.3, 20.386], [9.951, 4.363, 13.402], [1.589, 9.374, 16.765], [7.428, 7.489, 22.983], [3.927, 6.115, 24.454], [7.072, 3.27, 17.914], [2.936, 5.26, 18.378], [2.179, 10.072, 24.088], [3.93, 8.923, 24.514], [9.177, 0.824, 22.503], [5.65, 2.969, 19.781], [1.771, 4.136, 19.49], [7.119, 0.754, 16.489], [0.385, 1.942, 20.877], [7.546, 6.977, 20.865], [6.167, 5.034, 17.468], [3.929, 0.865, 24.458], [2.179, 8.605, 22.695], [0.964, 10.039, 19.973], [5.68, 6.081, 22.501], [0.077, 3.222, 19.141], [3.929, 2.24, 22.987], [9.179, 3.35, 22.698], [5.679, 4.824, 24.083], [7.426, 3.674, 24.513], [3.927, 7.491, 22.984], [8.465, 2.098, 16.849], [7.428, 8.923, 24.509], [2.191, 8.262, 20.254], [3.48, 10.029, 20.335], [0.43, 3.672, 24.513], [7.266, 6.625, 18.099], [5.68, 10.073, 24.086], [9.18, 8.602, 22.695], [0.426, 6.113, 24.463], [9.34, 0.167, 20.357], [9.433, 4.731, 19.86], [9.182, 6.074, 22.502], [2.283, 1.18, 20.329], [2.173, 6.079, 22.504], [3.929, 3.674, 24.512], [9.397, 9.391, 18.632], [0.464, 10.5, 17.823], [0.428, 7.485, 22.988], [4.67, 6.362, 18.144], [5.803, 7.025, 19.753], [5.834, 8.87, 19.079], [0.429, 8.921, 24.514], [7.428, 6.116, 24.454], [10.199, 1.012, 16.304], [2.178, 4.823, 24.086], [7.428, 2.237, 22.988], [0.487, 7.577, 20.929], [3.996, 2.251, 20.835], [0.429, 2.237, 22.987], [5.679, 3.357, 22.692], [5.64, 1.146, 19.008], [7.399, 2.856, 20.921], [5.672, 4.548, 15.67], [5.681, 0.831, 22.506], [9.179, 4.822, 24.086], [0.427, 0.862, 24.458], [6.241, 4.947, 19.929], [0.666, 9.985, 14.648], [2.347, 7.333, 15.824], [1.122, 3.296, 15.451], [6.937, 5.008, 13.841], [4.919, 8.043, 12.426], [2.403, 5.089, 16.561], [10.0, 3.601, 17.326], [9.724, 6.969, 18.942], [0.542, 6.168, 12.457], [1.65, 1.605, 18.45], [7.925, 6.594, 15.153], [10.262, 1.773, 13.129], [7.43, 8.944, 17.026], [4.886, 1.852, 16.464], [4.489, 3.8, 18.314], [1.981, 7.112, 18.647]]}, "structure_after_r2SCAN": {"cell_angstrom": [10.5, 10.5, 30.0], "elements": "O Si O O O O O O O O O O O Si Si Si O O Si Si O O O O Si Si O Si Si O Si O Si O O O O Si O Si Si O O O Si O O O O O Si O O O O O O O Si O Si O Si O O Si Si Si Si O O O O Hf O O O Hf O O O Hf O O Hf O O Hf Hf O O Hf O O O O Hf O O O O Hf Hf O Hf O Hf Hf O Hf O O O Hf O O Hf O O Hf O O O Hf Hf O Hf O O O O Hf Hf O O Hf O O O O O Hf O O Sr Sr Ba Sr O O O Sr Sr O O O Sr Ba O O", "tags": "1001100011101111001100100000111001101100011111010110100111100001110011001211212221112211222111111221212222212112122211212211211122122112211122211111111111111111", "positions_angstrom": [[7.224, 9.426, 12.402], [8.002, 7.991, 6.372], [7.133, 3.147, 7.743], [7.925, 6.527, 9.783], [9.045, 8.874, 15.199], [8.863, 3.274, 5.835], [6.727, 7.056, 5.985], [1.797, 2.548, 8.822], [8.968, 7.477, 12.869], [1.362, 2.942, 11.05], [2.906, 6.336, 11.328], [3.029, 1.208, 6.908], [7.957, 2.918, 12.425], [5.607, 9.52, 12.194], [8.012, 3.174, 10.813], [3.301, 7.836, 12.006], [7.755, 9.486, 5.71], [6.931, 1.698, 5.486], [2.939, 2.568, 10.855], [0.341, 0.674, 11.996], [6.109, 5.636, 8.118], [7.339, 0.576, 7.846], [9.54, 3.457, 10.395], [2.779, 5.827, 8.723], [5.842, 5.8, 6.531], [6.678, 1.872, 8.613], [9.803, 2.257, 8.291], [6.895, 0.259, 6.288], [3.919, 10.071, 10.037], [2.358, 7.882, 13.28], [9.148, 7.384, 14.647], [10.271, 7.116, 8.503], [10.006, 3.238, 6.972], [9.963, 9.843, 12.413], [3.29, 1.053, 10.259], [5.298, 10.439, 6.29], [3.526, 2.378, 12.399], [3.273, 0.984, 13.22], [10.113, 4.796, 7.418], [2.876, 5.554, 7.124], [8.895, 7.682, 9.161], [7.254, 1.924, 10.105], [6.963, 4.387, 10.535], [5.418, 9.994, 10.663], [8.723, 8.858, 12.038], [8.545, 2.709, 14.959], [8.03, 8.326, 7.956], [3.729, 3.915, 10.323], [1.516, 6.285, 6.539], [4.649, 0.039, 13.074], [9.218, 2.888, 13.511], [4.183, 9.732, 8.455], [2.944, 1.19, 14.754], [0.881, 2.665, 6.323], [4.234, 6.1, 6.4], [9.056, 8.632, 10.448], [3.044, 8.906, 10.774], [1.868, 0.341, 12.518], [3.638, 5.52, 10.099], [3.01, 3.944, 6.93], [10.464, 6.344, 7.079], [6.355, 4.455, 5.716], [4.367, 0.51, 7.493], [0.188, 6.867, 14.754], [0.051, 0.95, 10.438], [6.566, 5.68, 9.648], [2.219, 2.569, 7.242], [7.271, 3.165, 6.13], [0.274, 2.449, 9.722], [5.139, 6.151, 10.274], [9.401, 7.14, 6.073], [5.075, 1.674, 8.396], [7.69, 9.97, 20.826], [9.335, 9.794, 24.182], [4.126, 7.135, 20.908], [9.442, 1.294, 18.9], [5.834, 8.33, 22.789], [8.144, 4.617, 21.148], [2.335, 0.553, 22.602], [2.336, 3.078, 22.791], [7.585, 0.587, 24.558], [5.731, 10.098, 20.486], [10.004, 4.265, 13.455], [1.674, 9.217, 16.769], [7.584, 7.212, 23.079], [4.083, 5.838, 24.55], [7.2, 3.06, 17.988], [3.086, 5.076, 18.417], [2.335, 9.795, 24.184], [4.086, 8.646, 24.61], [9.333, 0.547, 22.599], [5.781, 2.746, 19.869], [1.904, 3.99, 19.535], [7.231, 0.595, 16.558], [0.528, 1.727, 20.958], [7.712, 6.713, 20.966], [6.336, 4.852, 17.583], [4.085, 0.588, 24.554], [2.335, 8.328, 22.791], [1.097, 9.81, 20.051], [5.836, 5.804, 22.597], [0.25, 3.016, 19.205], [4.085, 1.963, 23.083], [9.335, 3.073, 22.794], [5.835, 4.547, 24.179], [7.582, 3.397, 24.609], [4.083, 7.214, 23.08], [8.586, 1.92, 16.92], [7.584, 8.646, 24.606], [2.34, 8.028, 20.342], [3.63, 9.778, 20.41], [0.586, 3.394, 24.609], [7.43, 6.429, 18.185], [5.836, 9.796, 24.182], [9.336, 8.325, 22.791], [0.582, 5.836, 24.559], [9.483, -0.008, 20.427], [9.575, 4.484, 19.95], [9.338, 5.797, 22.598], [2.426, 0.916, 20.433], [2.329, 5.802, 22.6], [4.085, 3.397, 24.608], [9.539, 9.203, 18.692], [0.598, 10.324, 17.888], [0.584, 7.208, 23.084], [4.838, 6.147, 18.278], [5.932, 6.779, 19.912], [5.984, 8.623, 19.234], [0.585, 8.644, 24.61], [7.584, 5.838, 24.55], [10.316, 0.835, 16.366], [2.334, 4.546, 24.182], [7.584, 1.96, 23.084], [0.654, 7.319, 21.02], [4.151, 1.978, 20.925], [0.585, 1.96, 23.083], [5.835, 3.08, 22.788], [5.794, 0.923, 19.087], [7.539, 2.594, 21.011], [5.768, 4.352, 15.794], [5.837, 0.554, 22.602], [9.335, 4.545, 24.182], [0.583, 0.585, 24.554], [6.43, 4.708, 19.999], [0.686, 9.82, 14.671], [2.336, 7.156, 15.883], [1.183, 3.157, 15.482], [6.934, 4.862, 13.933], [4.902, 8.042, 12.403], [2.547, 4.912, 16.597], [10.14, 3.418, 17.4], [9.808, 6.776, 19.097], [0.565, 6.072, 12.481], [1.805, 1.398, 18.55], [7.955, 6.47, 15.164], [10.264, 1.684, 13.142], [7.537, 8.79, 17.166], [5.002, 1.733, 16.525], [4.621, 3.593, 18.418], [2.144, 6.934, 18.69]]}, "run_times": ["melt and quench of 2 cells with the learned potential PET-MAD, 64 runs (160 atoms): 2,636 to 7,212 s each on 4 vCPUs (AMD EPYC, Intel Xeon).", "r²SCAN relaxation, 127 runs (160 atoms): 93 to 1,221 s each on 16 vCPUs (AMD EPYC, Intel Xeon).", "HSE06 single point, 4 runs (160 atoms): 686 to 1,504 s each on 16 vCPUs (AMD EPYC, Intel Xeon)."]}